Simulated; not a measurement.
{"material": "amorphous SiO₂/largely crystalline HfO₂ with an oxide layer of 50% Ca and 50% Pr", "family": "dipole layers between amorphous silica and largely crystalline hafnia", "design": {"dopant": "Pr", "codopant": "Ca", "share": 50}, "added_cations_1e14_per_cm2": {"Ca": 3.63, "Pr": 3.63}, "method": "Learned potentials made this structure. NEP89 quenched the two films, and PET-MAD relaxed them, and then, with every mass set to 25 u, melted the middle of the stack at 5000 K, held it at 3200 K for 4.5 ps, cooled it to 1400 K in 9 ps and then to 100 K, and relaxed it. r²SCAN in our DFT code at 500 eV (PAW, Γ point, dipole correction) then relaxed it for up to 12 steps, towards 0.12 eV/Å. Atoms tagged 0 stayed where the potentials put them, and those tagged 2 moved as one body. The undoped stacks' and crystalline oxides' values were calculated beforehand in our DFT code, with the same PAW files. A threshold shift is the vacuum step of a blank, which is the same stack with a layer of HfO₂, less this stack's. The learned potential is poor for open 4f shells, so it melted La in place of Pr, and only the DFT relaxation tells the two apart. There Pr is trivalent, with its 4f electrons held in the core, so their levels are left out of the gap.", "check_against_measurements": "This method missed its check: for six elements, differences between mean shifts were 0.32 V off, where 0.25 was allowed and predicting no change gives 0.44. That supports a large change's direction, and not its size. The other quantities are unchecked. No measured shift was compared for Ca. No measured shift was compared for Pr.", "limits": "There is no silicon channel, gate metal or fixed charge, and the layer was put at the interface by hand. The potentials have no explicit long-range electrostatics. PET-MAD's energies favour large dipoles more than r²SCAN's do, so it probably exaggerates differences between layers. The slab's free faces can set its gap. The melt's height is fixed by an assumed volume for each oxide, which the added thickness mostly repeats.", "note": "This is one small glass. Its step scatters from glass to glass by 0.6 to 1.2 V, depending on the layer, so only the mean of many is a prediction. A state's shares are as our DFT code divides it among the atoms, and another division would give other shares.", "caution": "Some of these results are doubtful; see the notes after them.", "zero_of_the_shifts": "The blank only adds HfO₂ to HfO₂, which should shift nothing, yet its vacuum step lies 0.26 ± 0.05 V from that of the stack with no layer, for an unknown cause. So the zero of these shifts is unsure by about that much, and those from the blank were mostly more negative than the measured ones.", "threshold_shift_of_all_cells_V": {"mean": -0.807, "standard_error": 0.086, "cells": 125, "mean_from_the_stack_with_no_layer": -0.549}, "r2SCAN": {"vacuum_step_hafnia_less_silica_eV": 0.654, "slab_gap_eV": 3.271, "highest_filled_state_shares": {"O": 0.95, "Si": 0.0, "Hf": 0.05, "Ca": 0.0, "Pr": 0.0}, "lowest_empty_state_shares": {"O": 0.63, "Si": 0.34, "Hf": 0.0, "Ca": 0.02, "Pr": 0.01}, "threshold_shift_V": -2.56, "largest_force_left_eV_per_angstrom": 0.062, "dopants": {"Ca": {"effective_coordination_number": 4.46, "oxygen_bond_angstrom": 2.29, "share_of_its_oxygens_on_Si": 0.71, "share_of_its_oxygens_on_Hf": 0.35}, "Pr": {"effective_coordination_number": 5.24, "oxygen_bond_angstrom": 2.397, "share_of_its_oxygens_on_Si": 0.5, "share_of_its_oxygens_on_Hf": 0.56}}, "Si_O_Si_bridges": 41, "oxygens_on_one_Si": 14, "O_O_bonds": 0}, "structure_from_the_learned_potentials": {"cell_angstrom": [10.5, 10.5, 29.0], "elements": "O O O O O Si O Si O O O O Si O Si O Si O Si O O O O Si O Si Si Si O Si O O O Si O Si Si O Si Si O O Si O O Si O Si O O O O O O O Si Si O O O O Si O O O O O O Si O O Si O Hf O O O O Hf Hf O O Hf O O Hf O O Hf O Hf O O O O O Hf O Hf O O O O O O O Hf O O O Hf Hf Hf O O Hf O Hf Hf O O O Hf Hf Hf O O O O O O Hf Hf Hf O O Hf O O O O O O Hf O O Ca O Pr O Ca O O Pr Pr O Pr O Ca O Ca O", "tags": "000101110101011001100000000101101110000000101101110011000101111110111101122221211211221121212222121122221221211221121212221111222112111211111212111111111111111111", "positions_angstrom": [[1.98, 3.914, 7.914], [7.871, 2.614, 8.032], [5.545, 5.747, 6.536], [6.469, 9.09, 10.45], [4.013, 0.08, 5.956], [2.614, 2.827, 11.533], [2.745, 7.45, 11.897], [3.751, 2.441, 14.251], [9.98, 6.447, 5.154], [7.373, 8.248, 12.792], [4.756, 4.007, 8.303], [4.772, 8.814, 12.49], [0.583, 4.335, 8.643], [3.852, 9.85, 10.342], [3.334, 9.078, 11.755], [0.914, 9.46, 8.893], [7.845, 2.907, 6.417], [1.07, 3.122, 11.126], [3.856, 0.718, 9.432], [8.814, 4.104, 5.896], [8.344, 1.584, 5.581], [6.611, 7.559, 8.213], [1.002, 4.284, 5.5], [5.262, 9.753, 6.572], [1.362, 9.98, 6.38], [8.335, 0.04, 6.104], [10.143, 5.045, 5.994], [9.026, 8.511, 12.951], [5.351, 8.254, 5.948], [4.878, 4.583, 12.618], [9.431, 10.044, 13.12], [2.798, 0.661, 8.207], [3.261, 7.631, 17.969], [6.275, 9.216, 12.088], [2.179, 9.958, 12.322], [9.176, 7.733, 5.792], [5.084, 4.227, 6.734], [10.095, 8.07, 7.089], [2.203, 3.553, 6.326], [0.196, 9.522, 7.445], [6.27, 3.27, 6.166], [4.989, 9.603, 8.159], [5.916, 0.371, 14.487], [9.394, 0.018, 7.359], [9.597, 1.339, 10.989], [6.16, 2.803, 8.792], [2.123, 1.965, 6.021], [2.825, 6.738, 13.439], [6.462, 0.181, 12.877], [6.6, 3.313, 10.228], [6.756, 10.362, 6.443], [8.835, 9.25, 5.175], [5.085, 6.94, 16.114], [7.631, 7.479, 17.844], [10.26, 2.956, 8.816], [2.582, 0.539, 6.608], [6.294, 7.138, 6.666], [4.491, 7.347, 9.665], [7.734, 7.048, 5.985], [2.594, 2.376, 13.083], [8.929, 3.768, 11.291], [7.482, 4.499, 10.914], [7.851, 5.744, 10.015], [3.667, 4.172, 11.489], [3.249, 1.819, 10.48], [10.331, 5.324, 7.597], [5.301, 1.449, 8.955], [0.79, 5.42, 9.814], [10.047, 2.764, 10.521], [6.405, 4.898, 12.117], [3.7, 4.014, 5.918], [5.556, 8.409, 9.219], [9.425, 5.917, 16.4], [1.881, 7.326, 22.318], [5.378, 0.643, 23.846], [0.13, 0.956, 22.02], [5.377, 3.45, 23.784], [0.294, 7.51, 18.164], [8.881, 2.076, 22.313], [5.663, 0.691, 18.675], [7.392, 10.225, 18.804], [1.878, 0.643, 23.841], [3.565, 3.019, 19.684], [0.922, 2.432, 17.548], [5.382, 8.703, 23.792], [5.382, 7.327, 22.323], [6.674, 4.611, 15.858], [4.747, 9.612, 17.853], [3.631, 9.992, 23.418], [8.89, 2.303, 20.187], [0.132, 9.994, 23.416], [1.954, 7.475, 20.219], [3.63, 0.958, 22.026], [8.881, 5.891, 23.843], [5.376, 5.89, 23.846], [7.134, 8.735, 21.841], [1.814, 0.58, 17.901], [0.13, 6.21, 22.024], [9.091, 6.099, 18.353], [5.47, 2.431, 20.152], [1.879, 5.89, 23.839], [3.63, 6.21, 22.023], [1.877, 3.45, 23.779], [7.13, 6.211, 22.03], [2.179, 9.751, 16.49], [3.624, 3.48, 21.829], [0.128, 4.739, 23.408], [1.843, 5.748, 16.633], [0.13, 8.73, 21.838], [8.99, 7.736, 20.112], [0.341, 8.874, 19.682], [3.626, 4.74, 23.41], [5.379, 2.076, 22.317], [7.596, 5.267, 19.456], [3.463, 4.703, 18.721], [7.132, 9.993, 23.422], [3.675, 1.597, 18.299], [1.879, 2.075, 22.31], [7.126, 8.472, 19.584], [1.884, 8.701, 23.787], [8.879, 3.452, 23.782], [0.125, 3.481, 21.825], [4.073, 8.611, 16.21], [2.017, 6.169, 18.566], [0.02, 3.063, 19.237], [6.57, 2.44, 17.869], [7.128, 3.484, 21.831], [7.13, 0.961, 22.032], [8.882, 8.702, 23.795], [6.988, 1.431, 15.083], [9.344, 7.667, 14.288], [7.128, 4.741, 23.415], [7.329, 3.381, 19.567], [3.839, 8.756, 19.678], [10.493, 10.419, 18.535], [8.885, 0.644, 23.843], [7.745, 3.06, 16.23], [1.756, 2.324, 20.141], [5.185, 10.167, 20.267], [2.183, 9.953, 19.571], [8.89, 3.623, 17.924], [3.639, 8.734, 21.836], [0.333, 5.023, 19.167], [8.882, 7.329, 22.323], [4.25, 5.861, 13.383], [1.557, 5.84, 13.842], [3.02, 5.937, 10.081], [5.407, 7.492, 20.153], [0.765, 4.042, 15.497], [4.991, 3.307, 13.592], [0.376, 10.05, 11.125], [5.768, 9.451, 15.235], [9.272, 2.98, 14.924], [7.272, 6.917, 15.519], [9.54, 7.083, 9.527], [3.12, 3.218, 15.486], [0.702, 7.702, 15.709], [2.916, 7.894, 14.582], [8.576, 1.534, 13.18], [9.719, 8.015, 11.544], [4.405, 4.878, 16.489], [4.398, 0.99, 14.522]]}, "structure_after_r2SCAN": {"cell_angstrom": [10.5, 10.5, 29.0], "elements": "O O O O O Si O Si O O O O Si O Si O Si O Si O O O O Si O Si Si Si O Si O O O Si O Si Si O Si Si O O Si O O Si O Si O O O O O O O Si Si O O O O Si O O O O O O Si O O Si O Hf O O O O Hf Hf O O Hf O O Hf O O Hf O Hf O O O O O Hf O Hf O O O O O O O Hf O O O Hf Hf Hf O O Hf O Hf Hf O O O Hf Hf Hf O O O O O O Hf Hf Hf O O Hf O O O O O O Hf O O Ca O Pr O Ca O O Pr Pr O Pr O Ca O Ca O", "tags": "000101110101011001100000000101101110000000101101110011000101111110111101122221211211221121212222121122221221211221121212221111222112111211111212111111111111111111", "positions_angstrom": [[1.98, 3.914, 7.914], [7.871, 2.614, 8.032], [5.545, 5.747, 6.536], [6.583, 8.981, 10.371], [4.013, 0.08, 5.956], [2.745, 2.742, 11.437], [2.918, 7.314, 11.778], [4.01, 2.301, 14.054], [9.98, 6.447, 5.154], [7.607, 8.121, 12.669], [4.756, 4.007, 8.303], [4.973, 8.642, 12.413], [0.583, 4.335, 8.643], [4.004, 9.717, 10.294], [3.516, 8.926, 11.733], [0.914, 9.46, 8.893], [7.845, 2.907, 6.417], [1.212, 3.086, 11.013], [3.945, 0.594, 9.369], [8.814, 4.104, 5.896], [8.344, 1.584, 5.581], [6.611, 7.559, 8.213], [1.002, 4.284, 5.5], [5.262, 9.753, 6.572], [1.362, 9.98, 6.38], [8.335, 0.04, 6.104], [10.143, 5.045, 5.994], [9.248, 8.419, 12.869], [5.351, 8.254, 5.948], [5.057, 4.444, 12.419], [9.629, 9.952, 13.022], [2.798, 0.661, 8.207], [3.868, 7.231, 17.689], [6.47, 9.074, 12.016], [2.404, 9.832, 12.338], [9.176, 7.733, 5.792], [5.084, 4.227, 6.734], [10.095, 8.07, 7.089], [2.203, 3.553, 6.326], [0.196, 9.522, 7.445], [6.27, 3.27, 6.166], [4.989, 9.603, 8.159], [6.164, 0.276, 14.303], [9.394, 0.018, 7.359], [9.783, 1.243, 10.912], [6.189, 2.772, 8.774], [2.123, 1.965, 6.021], [2.995, 6.532, 13.278], [6.67, 0.068, 12.692], [6.648, 3.232, 10.215], [6.756, 10.362, 6.443], [8.835, 9.25, 5.175], [5.53, 6.756, 15.652], [8.149, 7.097, 17.63], [10.26, 2.956, 8.816], [2.582, 0.539, 6.608], [6.294, 7.138, 6.666], [4.491, 7.27, 9.538], [7.734, 7.048, 5.985], [2.739, 2.316, 12.994], [9.023, 3.655, 11.259], [7.617, 4.409, 10.812], [8.004, 5.572, 9.819], [3.823, 4.047, 11.304], [3.335, 1.642, 10.462], [10.331, 5.324, 7.597], [5.336, 1.417, 8.866], [0.819, 5.429, 9.792], [10.165, 2.693, 10.49], [6.563, 4.904, 11.98], [3.7, 4.014, 5.918], [5.548, 8.381, 9.219], [9.953, 5.586, 16.171], [2.498, 6.938, 22.029], [5.995, 0.255, 23.556], [0.747, 0.568, 21.73], [5.994, 3.062, 23.494], [0.833, 7.203, 17.926], [9.498, 1.688, 22.024], [6.227, 0.332, 18.366], [7.919, 9.818, 18.287], [2.495, 0.255, 23.552], [4.163, 2.702, 19.394], [1.438, 2.111, 17.264], [5.999, 8.315, 23.502], [5.999, 6.939, 22.033], [7.099, 4.395, 15.686], [5.128, 9.346, 17.596], [4.248, 9.604, 23.128], [9.475, 1.92, 19.898], [0.749, 9.606, 23.126], [2.551, 7.121, 19.935], [4.247, 0.569, 21.736], [9.498, 5.502, 23.554], [5.993, 5.501, 23.556], [7.752, 8.347, 21.551], [2.373, 0.287, 17.708], [0.747, 5.821, 21.734], [9.62, 5.749, 18.159], [6.052, 2.028, 19.876], [2.496, 5.502, 23.55], [4.247, 5.822, 21.734], [2.494, 3.062, 23.489], [7.747, 5.823, 21.741], [2.565, 9.423, 16.307], [4.241, 3.092, 21.539], [0.745, 4.351, 23.118], [2.333, 5.51, 16.369], [0.747, 8.342, 21.548], [9.562, 7.392, 19.838], [0.933, 8.557, 19.444], [4.243, 4.352, 23.12], [5.996, 1.687, 22.027], [8.155, 4.902, 19.255], [3.981, 4.383, 18.454], [7.749, 9.605, 23.132], [4.246, 1.303, 18.002], [2.496, 1.687, 22.02], [7.67, 8.19, 19.349], [2.501, 8.313, 23.498], [9.496, 3.063, 23.493], [0.742, 3.093, 21.536], [4.47, 8.354, 15.95], [2.532, 5.834, 18.3], [0.591, 2.71, 18.98], [7.143, 2.093, 17.641], [7.745, 3.096, 21.541], [7.748, 0.573, 21.742], [9.499, 8.314, 23.506], [7.229, 1.356, 14.855], [9.633, 7.562, 14.17], [7.746, 4.352, 23.125], [7.906, 3.016, 19.341], [4.428, 8.364, 19.383], [11.06, 10.185, 18.433], [9.502, 0.256, 23.553], [8.181, 2.849, 16.031], [2.362, 1.967, 19.828], [5.927, 9.7, 19.948], [2.789, 9.591, 19.321], [9.438, 3.345, 17.678], [4.256, 8.345, 21.546], [0.887, 4.678, 18.91], [9.499, 6.941, 22.034], [4.392, 5.652, 13.226], [1.716, 5.65, 13.649], [3.094, 5.796, 9.951], [6.001, 7.097, 19.85], [1.14, 3.783, 15.354], [5.23, 3.11, 13.291], [0.595, 9.986, 11.147], [6.079, 9.371, 15.05], [9.645, 2.732, 14.687], [7.775, 6.637, 15.405], [9.606, 7.071, 9.478], [3.503, 3.088, 15.322], [1.065, 7.447, 15.552], [3.169, 7.669, 14.411], [8.771, 1.437, 13.036], [9.947, 7.948, 11.462], [4.791, 4.772, 16.222], [4.626, 0.838, 14.289]]}, "notes_on_the_results": {"known_limit": "Where our DFT code holds a lanthanide's 4f shell in the core, it uses pslibrary's PAW files with an added f projector. That projector was set by agreement with VASP, so a repeat in VASP isn't wholly independent. "}, "run_times": ["melt and quench of 2 cells with the learned potential PET-MAD, 64 runs (162 atoms): 2,072 to 5,404 s each on 4 vCPUs (AMD EPYC, Intel Xeon).", "r²SCAN relaxation in our DFT code, 126 runs (162 atoms): 146 to 1,388 s each on 16 vCPUs (AMD EPYC, Intel Xeon).", "HSE06 single point in our DFT code, 4 runs (162 atoms): 453 to 1,267 s each on 16 vCPUs (AMD EPYC, Intel Xeon)."]}